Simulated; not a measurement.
{"formula": "LaCuPCl", "space_group": "R-3m", "property": "effective masses", "method": {"name": "r²SCAN+rVV10 without spin–orbit coupling or phonons, as the bare bands' conductivity masses, averaged over each edge's carriers at 300 K", "program": "The DFT code and BoltzTraP2 26.3.1", "known_error": "We have no test on bands as narrow as its holes', whose masses depend strongly on the functional, and whose real carriers often hop as small polarons, while in our tests the electrons' masses of 12 semiconductors were 8% off HSE06's."}, "notes": ["A carrier's mass is the harmonic mean over directions.", "The distance to the next band is the least at one k-point, among the states within 0.1 eV of the edge.", "Spin–orbit coupling splits a degenerate valence top, and can make the holes' density-of-states mass lighter.", "Coordinates of k are in the reciprocal axes of the conventional cell.", "The remaining notes are on the crystal's structure and ground state.", "r²SCAN+rVV10 puts Cu's and Ag's filled d levels too high, so such a compound's gap is typically 0.6 to 1.1 eV too narrow, and can close."], "structure": {"cell": {"a": 4.088, "c": 37.631}, "sites": [["La", "6c", 0, 0, 0.0831], ["Cu", "6c", 0, 0, 0.31], ["P", "6c", 0, 0, 0.3729], ["Cl", "6c", 0, 0, 0.2039]], "relaxed_in": "r²SCAN+rVV10", "starting_structure": "a calculated one from the Alexandria database"}, "values": {"electron_mass_mₑ": 0.8, "electron_masses_by_direction_mₑ": {"in the ab plane": 0.78, "along c": 0.85}, "electron_density_of_states_mass_mₑ": 1.8, "effective_density_of_conduction_states_at_300_K_per_cm3": 6e+19, "conduction_bottom_at": "zone-boundary point k = (0.5, 0, 0.5)", "distance_to_the_next_conduction_band_eV": 0.67, "hole_mass_mₑ": 3.6, "hole_masses_by_direction_mₑ": {"in the ab plane": 2.5, "along c": 49}, "hole_density_of_states_mass_mₑ": 5.5, "effective_density_of_valence_states_at_300_K_per_cm3": 3.2e+20, "valence_top_at": "Γ", "distance_to_the_next_valence_band_eV": 0.0}, "ground_state": {"method": "r²SCAN+rVV10", "program": "dft", "energy_above_hull_meV_per_atom": 55, "magnetic_order": "none"}, "notes_on_the_results": {"notes": ["Two bands meet at the valence top, to within 5 meV."]}, "run_times": {"this_property": ["r²SCAN+rVV10 single point with band energies, 3 runs (8 atoms, 64 k-points): from 6 s (bands at 1 k-point) to 15 s (bands at 75 k-points) on 4 vCPUs (Intel Xeon), summing to 33 s.", "r²SCAN+rVV10 single point with band energies, 4 runs (8 atoms, 64 k-points): from 12 s (bands at 161 k-points) to 27 s (bands at 320 k-points) on 16 vCPUs (Intel Xeon), summing to 74 s.", "BoltzTraP2, band interpolation and Boltzmann transport (8 atoms, 6 bands, 463 irreducible k-points): 25 s on 4 vCPUs (Intel Xeon).", "Together these used 24 vCPU-minutes."]}}